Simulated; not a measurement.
{"formula": "KCoIrCl6", "space_group": "C2", "property": "band gap", "method": {"name": "HSE06, without phonons or spin–orbit coupling, but for the values that name the coupling", "program": "dft", "known_error": "In our tests on 44 magnetic insulators of 3d metals, HSE06 missed the measured gap, mostly an edge of absorption, by 0.7 eV on average, and was usually too wide."}, "notes": ["The least direct gap is taken within one spin.", "Excitations within a partly filled d shell can absorb light far below this gap.", "That is with the moments along c, and is only an estimate, since a magnet's band edges may be other states in the two methods.", "Coordinates of k are in the reciprocal axes of the conventional cell.", "The remaining notes are on the crystal's structure and ground state.", "The crystal's structure is within 0.1 Å of space group P312.", "r²SCAN+U+rVV10 can choose the wrong magnetic order, or give one to a crystal that really has none.", "With a U, an order of the d orbitals can distort a crystal far more than it really does."], "caution": "The crystal's structure or ground state is in some doubt; see the notes after the results.", "structure": {"cell": {"a": 6.174, "b": 10.765, "c": 6.897, "beta": 90.06}, "sites": [["K", "2a", 0, 0, 0], ["Co", "2b", 0, 0.6669, 0.5], ["Ir", "2b", 0, 0.3339, 0.5], ["Cl", "4c", 0.1347, 0.4945, 0.6967], ["Cl", "4c", 0.1709, 0.1839, 0.6958], ["Cl", "4c", 0.1879, 0.8228, 0.6944]], "relaxed_in": "r²SCAN+U+rVV10 (U = 2.3 eV on Co)", "starting_structure": "a calculated one from the Alexandria database"}, "values": {"band_gap_eV": 3.49, "gap_type": "indirect", "valence_top_at": "zone-boundary point k = (0, 1, 0)", "conduction_bottom_at": "zone-boundary point k = (0.5, 0.5, −0.5)", "least_direct_gap_eV": 3.56, "least_direct_gap_at": "zone-boundary point k = (0, 1, 0)", "band_gap_with_spin_orbit_eV": 3.32, "sizes_of_the_largest_moments_within_atomic_spheres_μB": {"Co": 2.69}}, "ground_state": {"method": "r²SCAN+U+rVV10", "program": "dft", "energy_above_hull_meV_per_atom": 25, "band_gap_eV": 2.25, "band_gap_with_spin_orbit_eV": 2.08, "magnetic_order": "ferromagnetic", "kind_of_order_is_decided_in_this_method": false}, "notes_on_the_results": {"notes": ["Both edges belong to the minority spin.", "The gap with spin–orbit coupling is HSE06's, less the 0.17 eV that the coupling takes from the gap in r²SCAN+U+rVV10 on this structure.", "The remaining notes are on the crystal's structure and ground state.", "The crystal's relaxation began in space group P312 with 9 atoms in the primitive cell, and didn't keep that symmetry.", "The magnetic order is undecided, since the lowest states are too close to rank with confidence."]}, "run_times": {"this_property": ["HSE06 single point with band energies (9 atoms, 36 k-points, bands at 7 k-points, spin-polarised): 83 s on 16 vCPUs (Intel Xeon)."]}}